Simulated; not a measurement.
{"formula": "Rb3YSb2O6", "space_group": "P-3m1", "property": "refractive index and optical absorption", "method": {"name": "r²SCAN by independent particles, moved to HSE06's gap, without excitons, local fields, phonons or spin–orbit coupling", "program": "dft", "known_error": "In our tests on 54 crystals with direct gaps over 1.2 eV, it missed the refractive index measured below the gap by 3% on average, while Abbe numbers were about a quarter too high, and absorption near the edge was often only half the measured."}, "notes": ["If p, d or f levels of Sb form a band edge, spin–orbit coupling mixes them, which can shrink the spread between polarisations.", "The onsets share the error of HSE06's gap. In our tests on 31 oxides and halides of Zn, Cd, Ga, In, Ge, Sn or Sb, HSE06's gap was nearly always narrower than the measured one, by 0.55 eV on average.", "The remaining notes are on the crystal's structure and ground state.", "The gap in r²SCAN is typically 20 to 30% too narrow, by our tests."], "caution": "Some of these results are doubtful; see the notes after them.", "structure": {"cell": {"a": 6.128, "c": 7.451}, "sites": [["Rb", "1a", 0, 0, 0], ["Rb", "2d", "1/3", "2/3", 0.3425], ["Y", "1b", 0, 0, 0.5], ["Sb", "2d", "1/3", "2/3", 0.8035], ["O", "6i", 0.1729, 0.8271, 0.68]], "relaxed_in": "r²SCAN", "starting_structure": "a calculated one from the Alexandria database"}, "values": {"refractive_index_at_long_wavelengths": 1.85, "electronic_permittivity": 3.42, "refractive_index_at_589_nm": 1.9, "refractive_index_at_589_nm_by_polarisation": {"across c": 1.93, "along c": 1.84}, "birefringence_at_long_wavelengths": 0.071, "birefringence_at_589_nm": 0.088, "abbe_number": 22, "onset_of_direct_absorption_at_1_per_μm_eV": 4.19, "onset_above_band_gap_eV": 0.33, "onset_of_direct_absorption_at_10_per_μm_eV": 4.45, "direct_absorption_at_589_nm_per_μm": 0, "efficiency_of_an_ideal_solar_cell_0.5_μm_thick_by_direct_absorption_percent": 0.0}, "ground_state": {"method": "r²SCAN", "program": "dft", "energy_above_hull_meV_per_atom": 0, "magnetic_order": "none"}, "notes_on_the_results": {"notes": ["Every transition is moved up by 0.68 eV, which makes the least direct gap 4.19 eV, as in HSE06. The band gap in HSE06 is 3.86 eV, and without phonons nothing is absorbed between the two.", "The transition across r²SCAN's least direct gap, at Γ, is allowed: its Kane energy 2|p|²/m is 2.97 eV, as a mean over polarisations (4.5 across c and 0.00 along c). That is summed over the 2 transitions within about 0.03 eV of the lowest.", "Some polarisation reaches 1 per μm at 4.19 eV, and at 4.46 eV all of them do, a spread of 0.26 eV. By axis, it is first reached at 4.19 eV across c and 4.46 eV along c.", "Up to 11 eV, the mean ε₂, smoothed by 0.1 eV, has peaks of 3.5 at 4.6 eV, 4.5 at 7.7 eV and 3.3 at 8.7 eV.", "Spin–orbit coupling, which is left out, narrows the least direct gap by 0.06 eV, and may move the onsets by as much."]}, "run_times": {"this_property": ["HSE06 single point with band energies (12 atoms, 18 k-points, bands at 2 k-points): 16 s on 16 vCPUs (Intel Xeon).", "r²SCAN single point with independent-particle optics (12 atoms, 100 k-points, 104 bands, k·p interpolation between the k-points): 41 s on 4 vCPUs (Intel Xeon).", "r²SCAN single point with independent-particle optics (12 atoms, 100 k-points, 1 k-point for the optics, 30 empty bands): 16 s on 4 vCPUs (Intel Xeon).", "Together these used 8.1 vCPU-minutes."]}}